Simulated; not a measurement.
{"formula": "Cs2PbO3", "space_group": "Cmcm", "property": "dielectric response", "method": {"name": "r²SCAN perturbation theory, at 0 K", "program": "dft", "known_error": "In our tests of r²SCAN on salts of Pb or Bi, without spin–orbit coupling, no electronic permittivity under 10 was compared with a measurement."}, "notes": ["The indices and the reflectance, at normal incidence, hold well below the gap and above the vibrations, and the polarisability is by Clausius and Mossotti's relation. A single permittivity is a mean over directions, and the single index and the reflectance follow from the mean electronic permittivity. The principal indices are listed lowest first, and the birefringence is their spread.", "Tensors have x along a and y in the plane of a and b, and a Born tensor is that of the atom at its site's listed position, with a row for each direction of the field. An element's sites are numbered in the structure's order.", "The listed frequencies are harmonic, at Γ and transverse, with each degenerate set given once. Stability away from Γ wasn't calculated.", "The remaining notes are on the crystal's structure and ground state.", "The gap in r²SCAN is typically 20 to 30% too narrow, by our tests."], "caution": "Some of these results are doubtful; see the notes after them.", "values": {"static_permittivity": null, "electronic_permittivity": 3.7, "ionic_permittivity": null, "refractive_index": 1.92, "principal_refractive_indices": [1.849, 1.905, 2.011], "birefringence": 0.162, "reflectance_below_the_gap": 0.1, "electronic_polarisability_Å3_per_formula_unit": 15.3, "static_permittivity_tensor": null, "electronic_permittivity_tensor": [[3.42, 0, 0], [0, 3.63, 0], [0, 0, 4.04]], "born_charges_e": [{"site": "Cs", "mean": 1.37, "tensor": [[1.42, -0.18, 0], [-0.03, 1.5, 0], [0, 0, 1.21]]}, {"site": "Pb", "mean": 3.4, "tensor": [[2.44, 0, 0], [0, 3.05, 0], [0, 0, 4.71]]}, {"site": "O1", "mean": -1.97, "tensor": [[-1.5, 0, 0], [0, -2.67, 0], [0, 0, -1.73]]}, {"site": "O2", "mean": -2.09, "tensor": [[-1.88, 0, 0], [0, -1.7, -0.33], [0, -0.49, -2.7]]}], "infrared_active_frequencies_cm-1": [15, 68, 73, 77, 89, 93, 160, 190, 252, 364, 404, 497, 563], "permittivity_that_each_adds": null, "other_optical_frequencies_cm-1": [47, 48, 63, 68, 71, 75, 76, 93, 100, 115, 120, 130, 193, 208, 290, 345, 450, 459, 483, 583], "highest_polar_longitudinal_frequency_cm-1": 602}, "structure": {"cell": {"a": 11.377, "b": 7.846, "c": 6.087}, "sites": [["Cs", "8g", 0.1627, 0.146, 0.25], ["Pb", "4c", 0, 0.5888, 0.25], ["O", "4c", 0, 0.8489, 0.25], ["O", "8e", 0.3757, 0, 0]], "relaxed_in": "r²SCAN", "starting_structure": "a calculated one from the Materials Project"}, "ground_state": {"method": "r²SCAN", "program": "dft", "energy_above_hull_meV_per_atom": 0, "magnetic_order": "none"}, "notes_on_the_results": {"notes": ["The static permittivity is too unsure to count as a result. A polar vibration, at 15 cm⁻¹, is too near zero to tell whether the crystal would distort, since for such a vibration a real frequency under 25 cm⁻¹ can't be told from an imaginary one. As calculated, the static permittivity would be 10.4 along a, 9.57 along b and 184 along c, with a mean of 68.1. The polar vibrations' mean frequency, weighted by what each adds and taken over inverse squares, is only roughly 16 cm⁻¹.", "The lowest optical vibration's kinetic energy is 49% O, 32% Cs and 19% Pb, and the highest one's 95% O.", "The structure's symmetry forbids piezoelectricity.", "The remaining notes are on the crystal's structure and ground state.", "The crystal's relaxation began in space group Cmc2_1 with 12 atoms in the primitive cell, and ended within 0.03 Å of the higher symmetry of space group Cmcm."]}, "run_times": {"this_property": ["r²SCAN DFPT Γ-point phonons, permittivity and Born charges with their ground state (12 atoms, 72 k-points, further k-points of its own for the field's response): 74 s on 16 vCPUs (Intel Xeon)."]}}